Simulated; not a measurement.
{"formula": "Cs2PaSeI5", "space_group": "I4mm", "property": "effective masses", "method": {"name": "r²SCAN+rVV10 without spin–orbit coupling or phonons, as the bare bands' conductivity masses, averaged over each edge's carriers at 300 K", "program": "The DFT code and BoltzTraP2 26.3.1"}, "notes": ["A carrier's mass is the harmonic mean over directions.", "The distance to the next band is the least at one k-point, among the states within 0.1 eV of the edge.", "A density-of-states mass gives the effective density of states at 300 K, and can lie under the conductivity mass where a band isn't parabolic.", "Spin–orbit coupling splits a degenerate valence top, and can make the holes' density-of-states mass lighter.", "Values are capped at 50 mₑ. A heavier mass is only rough, and the interpolation's noise can make it far too light.", "In reality an actinide's 5f bands are much changed by spin–orbit coupling and by correlation, which are left out, so the figures for any edge that is made of them are only a rough guide.", "Coordinates of k are in the reciprocal axes of the conventional cell.", "The remaining notes are on the crystal's structure and ground state.", "Few compounds of Pa have been made, so a missing competing phase is likelier than usual.", "Where empty 5f levels set the gap, that in r²SCAN+rVV10 can be far narrower than a hybrid functional's, and we haven't tested it against measurement.", "With spin–orbit coupling a gap in r²SCAN+rVV10 is usually too narrow, so it needn't be nearer the real one than the gap without."], "caution": "Some of these results are doubtful; see the notes after them.", "structure": {"cell": {"a": 8.256, "c": 11.571}, "sites": [["Cs", "4b", 0, 0.5, 0], ["Pa", "2a", 0, 0, 0.234], ["Se", "2a", 0, 0, 0.0142], ["I", "2a", 0, 0, 0.4961], ["I", "8c", 0.2438, 0.2438, 0.7513]], "relaxed_in": "r²SCAN+rVV10", "starting_structure": "a calculated one from the Alexandria database"}, "values": {"electron_mass_mₑ": "over 50", "electron_masses_by_direction_mₑ": {"in the ab plane": "over 50", "along c": "over 50"}, "electron_density_of_states_mass_mₑ": 26, "effective_density_of_conduction_states_at_300_K_per_cm3": 3.4e+21, "conduction_bottom_at": "Γ", "distance_to_the_next_conduction_band_eV": 0.09, "hole_mass_mₑ": 1.6, "hole_masses_by_direction_mₑ": {"in the ab plane": 2.5, "along c": 0.88}, "hole_density_of_states_mass_mₑ": 4.3, "effective_density_of_valence_states_at_300_K_per_cm3": 2.3e+20, "valence_top_at": "Γ", "distance_to_the_next_valence_band_eV": 0.0}, "ground_state": {"method": "r²SCAN+rVV10", "program": "dft", "energy_above_hull_meV_per_atom": 18, "magnetic_order": "none"}, "notes_on_the_results": {"notes": ["Electrons, whose edge lies at Γ: 250 mₑ in the ab plane and 2400 along c, with a harmonic mean of 360. Their density-of-states mass, with all bands and valleys, is 26.4 mₑ. At the edge's own wavevector, the next band lies 0.22 eV higher. Among the states within 0.1 eV of the edge, that vertical distance falls to about 0.09 eV.", "Two bands meet at the valence top, to within 5 meV.", "HSE06 puts the conduction bottom at zone-boundary point k = (0.5, 0, 0.5), so the electrons' masses may differ from these.", "With spin–orbit coupling the conduction bottom is at a point near k = (0.42, 0.42, 0), so the electrons' masses may differ from these."], "on_the_method": {"known_error": "We have no test on bands as narrow as its electrons', whose masses depend strongly on the functional, and whose real carriers often hop as small polarons."}}, "run_times": {"this_property": ["r²SCAN+rVV10 single point with band energies, 2 runs (9 atoms, 3×3×3 k-mesh): 27 s (bands at 18 k-points) and 34 s (bands at 34 k-points) on 4 vCPUs (Intel Xeon).", "r²SCAN+rVV10 single point with band energies, 4 runs (9 atoms, 3×3×3 k-mesh): from 19 s (bands at 109 k-points) to 62 s (bands at 320 k-points) on 16 vCPUs (Intel Xeon), summing to 2.9 min.", "BoltzTraP2, band interpolation and Boltzmann transport (9 atoms, 11 bands, 382 irreducible k-points): 8 s on 4 vCPUs (AMD EPYC).", "Together these used 50 vCPU-minutes."]}}